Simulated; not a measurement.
{"formula": "La2SiO5", "space_group": "C2/c", "property": "core-level binding energy in X-ray photoemission", "of": {"line": "O 1s"}, "method": {"name": "HSE06 without the valence electrons' spin–orbit coupling, with a core electron taken out of one atom in a supercell of 96 atoms, and the valence electrons relaxed (ΔSCF)", "program": "dft", "known_error": "In our tests without moments, this calculation in HSE06 missed 25 measured lines of B to Ti by 0.45 eV on average, mostly on the low side."}, "notes": ["The hole leaves the supercell charged. The DFT code adds 0.52 eV for its periodic images, with the electrons' permittivity of 3.4 to 3.6 that it gives in r²SCAN.", "Counted from the valence band's top, an energy tells as much of that top as of the atom's charge, and a spectrum that is counted from the Fermi level would lie higher.", "The sites of O are numbered as the structure lists them, and a value without a site is the mean over its atoms.", "The energies are the calculation's own, with no measured line to set their scale. In the supercell, the DFT code's search for a lower state of the electrons was off. Satellites, vibrations and surfaces are left out.", "The remaining notes are on the crystal's structure and ground state.", "The gap in r²SCAN is typically 20 to 30% too narrow, by our tests."], "caution": "The crystal's structure or ground state is in some doubt; see the notes after the results.", "structure": {"cell": {"a": 14.846, "b": 7.052, "c": 11.072, "beta": 121.6}, "sites": [["La", "8f", 0.0369, 0.2495, 0.4628], ["La", "8f", 0.1461, 0.1235, 0.8313], ["Si", "8f", 0.1787, 0.4153, 0.3126], ["O", "8f", 0.0167, 0.0891, 0.8947], ["O", "8f", 0.0964, 0.5143, 0.1589], ["O", "8f", 0.118, 0.2203, 0.3124], ["O", "8f", 0.1913, 0.4448, 0.9386], ["O", "8f", 0.2067, 0.13, 0.6649]], "relaxed_in": "r²SCAN", "starting_structure": "a calculated one from the Alexandria database"}, "values": {"binding_energy_from_the_valence_band_top_eV": 526.58, "binding_energy_from_the_valence_band_top_by_site_eV": {"O1": 525.6, "O2": 526.74, "O3": 527.0, "O4": 526.86, "O5": 526.71}, "counted_from": "the valence band's top"}, "ground_state": {"method": "r²SCAN", "program": "dft", "energy_above_hull_meV_per_atom": 23, "magnetic_order": "none"}, "notes_on_the_results": {"notes": ["The same calculation in plain r²SCAN gives a mean of 528.00 eV. Part of that difference is the core's own, and alike in all of the element's crystals.", "The remaining notes are on the crystal's structure and ground state.", "The crystal lies 23 meV per atom above another structure of this formula, one from the Materials Project in space group P2_1/c."]}, "run_times": {"this_property": ["HSE06 single point (32 atoms, 12 k-points): 27 s on 16 vCPUs (AMD EPYC).", "r²SCAN DFPT permittivity and Born charges with their ground state (32 atoms, 24 k-points, further k-points of its own for the field's response): 25 s on 16 vCPUs (AMD EPYC).", "pydefect, image-charge correction: 2 s on 4 vCPUs (Intel Xeon).", "HSE06 ΔSCF core-level binding energy from a ground state and a spin-polarised core-hole run, 5 runs (96 atoms, 4 k-points): 53 to 72 min each on 32 vCPUs (Intel Xeon), summing to 5.2 h.", "r²SCAN single point (32 atoms, 12 k-points): 18 s on 4 vCPUs (AMD EPYC).", "r²SCAN ΔSCF core-level binding energy from a ground state and a spin-polarised core-hole run, 5 runs (96 atoms, 4 k-points): 2.1 to 3.1 min each on 16 vCPUs (AMD EPYC), summing to 13 min.", "Together these used 171 vCPU-hours."]}}